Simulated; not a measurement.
{"formula": "K3NaAg2Sb2", "space_group": "Pm", "property": "effective masses", "method": {"name": "r²SCAN+rVV10 without spin–orbit coupling or phonons, as the bare bands' conductivity masses, averaged over each edge's carriers at 300 K", "program": "The DFT code and BoltzTraP2 26.3.1", "known_error": "In our tests against HSE06 with spin–orbit coupling, r²SCAN's mean masses were 8% off for the electrons of 12 semiconductors and 13% off for the holes of nine, which were mostly too light."}, "notes": ["A carrier's mass is the harmonic mean over directions.", "The distance to the next band is the least at one k-point, among the states within 0.1 eV of the edge.", "Spin–orbit coupling on its heavy atoms can change the masses markedly.", "Coordinates of k are in the reciprocal axes of the conventional cell.", "The remaining notes are on the crystal's structure and ground state.", "The gap in r²SCAN+rVV10 is typically 20 to 30% too narrow, by our tests."], "values": {"electron_mass_mₑ": 0.36, "electron_masses_by_direction_mₑ": {"along b": 0.18, "at 12° from c": 0.65, "at 12° from the normal to the bc plane": 1.0}, "electron_density_of_states_mass_mₑ": 0.47, "effective_density_of_conduction_states_at_300_K_per_cm3": 8.1e+18, "conduction_bottom_at": "Γ", "distance_to_the_next_conduction_band_eV": 0.28, "hole_mass_mₑ": 1.6, "hole_masses_by_direction_mₑ": {"at 7° from c": 1.1, "along b": 1.6, "at 7° from the normal to the bc plane": 2.8}, "hole_density_of_states_mass_mₑ": 1.5, "effective_density_of_valence_states_at_300_K_per_cm3": 4.7e+19, "valence_top_at": "zone-boundary point k = (0.5, 0, −0.5)", "distance_to_the_next_valence_band_eV": 0.22}, "structure": {"cell": {"a": 6.313, "b": 6.03, "c": 6.78, "beta": 102.11}, "sites": [["K", "1a", 0, 0, 0], ["K", "1a", 0.3673, 0, 0.6694], ["K", "1b", 0.0905, 0.5, 0.358], ["Na", "1b", 0.7301, 0.5, 0.6848], ["Ag", "2c", 0.5457, 0.248, 0.189], ["Sb", "1a", 0.8155, 0, 0.4635], ["Sb", "1b", 0.2978, 0.5, 0.9027]], "relaxed_in": "r²SCAN+rVV10", "starting_structure": "a calculated one from the Open Quantum Materials Database"}, "ground_state": {"method": "r²SCAN+rVV10", "program": "dft", "energy_above_hull_meV_per_atom": 15, "magnetic_order": "none"}, "run_times": {"this_property": ["r²SCAN+rVV10 single point with band energies (8 atoms, 36 k-points, bands at 63 k-points): 35 s on 4 vCPUs (Intel Xeon).", "r²SCAN+rVV10 single point with band energies, 5 runs (8 atoms, 36 k-points): from 9 s to 27 s (both of those: bands at 320 k-points) on 16 vCPUs, summing to 96 s.", "BoltzTraP2, band interpolation and Boltzmann transport (8 atoms, 6 bands, 741 irreducible k-points): 26 s on 4 vCPUs (Intel Xeon).", "Together these used 30 vCPU-minutes."]}}